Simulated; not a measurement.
{"formula": "SiTeSe", "space_group": "C2/m", "property": "relaxed structure and formation energy", "method": {"name": "r²SCAN+rVV10", "program": "dft", "known_error": "On crystals of molecules or chains in our tests, it missed measured formation enthalpies by 0.07 eV per atom and volumes by 3% on average. Its competing phases and elements may have used one too. Put on one zero, their energies agreed within 0.13 meV per atom in nine of ten, but about one magnetic run in fifty ended in another state."}, "notes": ["The values with spin–orbit coupling rest on a further run, with no atom moved. All the others leave it out.", "The hull is built from a list of measured and predicted phases of these elements, in the same method. Most of those were relaxed by a learned potential and then loosely by DFT, which in a few left the potential's cell as it was.", "The states at the Fermi level are averaged over about 0.1 eV.", "The formation energy is relative to diamond Si, trigonal Te and trigonal Se.", "Our list of phases has no other structure of this formula, so none was compared."], "caution": "Some of these results are doubtful; see the notes after them.", "structure": {"cell": {"a": 15.074, "b": 3.353, "c": 7.93, "beta": 118.08}, "sites": [["Si", "4i", 0.0335, 0, 0.1666], ["Te", "4i", 0.1045, 0, 0.742], ["Se", "4i", 0.3527, 0, 0.7021]], "relaxed_in": "r²SCAN+rVV10", "before_relaxation": {"source": "a calculated one from the Alexandria database", "space_group": "C2/m", "cell": {"a": 16.317, "b": 3.358, "c": 8.647, "beta": 117.38}, "sites": [["Si", "4i", 0.0376, 0, 0.1543], ["Te", "4i", 0.0804, 0, 0.7328], ["Se", "4i", 0.3557, 0, 0.7368]]}}, "values": {"formation_energy_eV_per_atom": -0.181, "energy_above_hull_meV_per_atom": 112, "cohesive_energy_eV_per_atom": 3.52, "band_gap_eV": 0.0, "states_at_fermi_level_per_eV_per_atom": 0.35, "unenhanced_sommerfeld_coefficient_mJ_per_K2_per_mol_of_atoms": 0.82, "density_g_per_cm3": 4.41, "volume_Å3_per_atom": 29.47, "magnetic_order": "none", "formation_energy_with_spin_orbit_eV_per_atom": -0.182, "band_gap_with_spin_orbit_eV": 0.0, "states_at_fermi_level_with_spin_orbit_per_eV_per_atom": 0.4, "dimensions_of_bonding": 1, "is_polar": false, "nearest_neighbours_Å": {"Si–Se": 2.27, "Si–Te": 2.51}, "neighbours": {"Si": "2 Se at 2.27 Å, 1 Si at 2.34 Å and 1 Te at 2.51 Å [SiSe₂Te, with angles of 95 and 115°]", "Te": "1 Si at 2.51 Å", "Se": "2 Si at 2.27 Å (95° apart)"}, "lowest_mixture_of_other_formulas": [{"formula": "SiSe2", "space_group": "P2_1/c", "share_of_atoms": 0.5, "formation_energy_eV_per_atom": -0.504, "structure_is_by_analogy": true}, {"formula": "SiTe2", "space_group": "P2_1/c", "share_of_atoms": 0.5, "formation_energy_eV_per_atom": -0.082, "structure_is_by_analogy": true}], "energy_above_that_mixture_meV_per_atom": 112}, "notes_on_the_results": {"notes": ["DFT reaches this structure both by itself and after a learned potential has taken the relaxation's first steps. No distortion of lower symmetry was looked for, except any that an order of spins or orbitals brings, so the crystal may be unstable against one.", "In a separate calculation of its elastic constants at 0 K, a strain lowered the structure's energy, so it came out mechanically unstable. These values are for it undistorted.", "The strongest bonds, judged by their lengths, form chains, and the shortest contact between those is Te–Te at 3.64 Å.", "The SiSe₂ in the mixture lies 15 meV per atom below a measured form, which is in space group Ibam (COD 2107125).", "No lower state came from starting with parallel or opposed spins."]}, "run_times": {"relaxation_and_ground_state": ["The learned potential PET-MAD, first guess at the structure, which DFT may not use (6 atoms): 10 s on 4 vCPUs (Intel Xeon).", "r²SCAN+rVV10 single point, 5 runs (6 atoms): from 9 s (225 k-points, light settings) to 13 s (60 k-points, spin-polarised) on 4 vCPUs (AMD EPYC), summing to 54 s.", "r²SCAN+rVV10 single point, 7 runs (spin-polarised, light settings): from 7 s (6 atoms, 225 k-points) to 15 s (12 atoms, 120 k-points) on 16 vCPUs (AMD EPYC), summing to 71 s.", "r²SCAN+rVV10 relaxation, 3 runs (6 atoms): from 9 s (80 k-points, 7 steps) to 20 s (512 k-points, 7 steps) on 16 vCPUs (AMD EPYC), summing to 43 s.", "r²SCAN+rVV10 relaxation (6 atoms, 80 k-points, 6 steps): 10 s on 4 vCPUs (AMD EPYC).", "r²SCAN+rVV10 single point with band energies (6 atoms, 288 k-points, bands at 386 k-points): 11 s on 16 vCPUs (AMD EPYC).", "r²SCAN+rVV10 single point with density of states (6 atoms, 108 k-points, 864-point k-mesh for the density of states): 6 s on 16 vCPUs (AMD EPYC).", "r²SCAN+rVV10+SOC single point with density of states (6 atoms, 108 k-points, 864-point k-mesh for the density of states): 22 s on 16 vCPUs (AMD EPYC).", "Together these used 46 vCPU-minutes."]}}